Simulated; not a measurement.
{"formula": "CrCo3", "space_group": "P6_3/mmc", "property": "magnetic ground state among collinear orders", "method": {"name": "r²SCAN", "program": "dft", "known_error": "On metals of V to Ni other than oxides and halides in our tests, it told rightly whether a magnet has a net moment or is an antiferromagnet in 82 of 96, made strong magnets' net moments 14% too large on average, and gave moments to 13 of 22 that have no magnetic order. Its competing phases and elements may have used any of our builds. Put on one zero, their energies agreed within 0.13 meV per atom in nine of ten, but about one magnetic run in fifty ended in another state."}, "notes": ["The moments are spins alone, and a site's is that within a sphere whose radius is about 0.4 of its atom's shortest bond.", "Moments that are too large can reverse the polarisation's sign, as they do in iron.", "r²SCAN puts the magnetic metals Cr, Fe and Co too low in energy beside many of their compounds, so one that has been made can seem unstable, most of all where that element is among its competing phases.", "In our tests r²SCAN made most magnetic metals' net moments too large, a few by over half. A weak moment can be several times too large, and even a large one may not be real."], "caution": "Some of these results are doubtful; see the notes after them.", "structure": {"cell": {"a": 5.019, "c": 4.067}, "sites": [["Cr", "2c", "1/3", "2/3", 0.25], ["Co", "6h", 0.8385, 0.677, 0.25]], "relaxed_in": "r²SCAN", "starting_structure": "a calculated one from the Open Quantum Materials Database"}, "values": {"magnetic_order": "ferrimagnetic", "kind_of_order_is_decided_in_this_method": true, "net_moment_μB_per_formula_unit": 1.29, "magnetisation_T": 0.34, "site_moments_μB": {"Cr": -2.78, "Co": 1.54}, "spin_polarisation_at_fermi_level_percent": -61, "list_of_orders": [{"order": "the ground state's order (spins opposed in none of the Co–Co pairs at 2.43 Å, none at 2.47 Å and all of the Co–Cr pairs at 2.52 Å)", "energy_meV_per_magnetic_atom": 0}, {"order": "spins opposed in none of the Co–Co pairs at 2.43 Å, half at 2.47 Å and 3/4 of the Co–Cr pairs at 2.52 Å (2.2 μB on Cr)", "energy_meV_per_magnetic_atom": 133}, {"order": "spins opposed in none of the Co–Co pairs at 2.43 Å, half at 2.47 Å and 1/4 of the Co–Cr pairs at 2.52 Å (2.1 μB on Cr)", "energy_meV_per_magnetic_atom": 141}]}, "ground_state": {"method": "r²SCAN", "program": "dft", "energy_above_hull_meV_per_atom": 140}, "notes_on_the_results": {"notes": ["By their coarse meshes of k-points, the list's energies can be several meV off.", "The polarisation is averaged over about 0.1 eV, and is negative since it favours the minority spin.", "Spins are parallel out to 2.47 Å, and opposed in all of the Co–Cr pairs at 2.52 Å and in none of the Co–Co pairs at 2.59 Å.", "This is the lowest state found from 30 collinear starts. The list's distances and energies, per Cr or Co atom, are from rougher runs with fewer k-points, on the structure relaxed from parallel spins. Some spins of a parallel start turned over by themselves, so there is no relaxed parallel state to compare with. The list leaves out further states, from +146 up."]}}